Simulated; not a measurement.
{"formula": "Tb2Ni2In", "space_group": "Cmmm", "property": "surface energy and work function", "of": {"face": "(1 1 0)", "termination": "Tb, with Ni at 0.61 Å beneath it as cut"}, "method": {"name": "r²SCAN on a slab", "program": "our DFT code", "known_error": "In our r²SCAN tests, work functions were 0.2 eV too low on average and up to 0.7 (37 faces of 16 crystals), and five elements' mean surface energies within 21% of measurement; compounds' are untested."}, "notes": ["The slab has no spin, so any moment that Ni would take up at the face is left out.", "The surface stress is rough: in our test on one face of a metal, it went from 0.8 to 1.9 N/m with the mesh and the thickness.", "The cut breaks 14.7 Tb–In (3.31 Å), 14.7 Tb–Ni (2.82 Å) and 3.7 Ni–Ni (2.40 Å) bonds per nm², for the two new faces together.", "The slab is bare and stoichiometric. A learned potential (PET-OMat) chose its cut and starting positions, from which r²SCAN relaxed it. A reconstruction may have been missed, and no other thickness was tried.", "The remaining notes are on the crystal's structure and ground state.", "Tb is calculated as trivalent, with its 4f electrons held in the core, so their moment and levels are left out. Its PAW file is pslibrary's, regenerated with an added f projector that was set by agreement with VASP."], "structure": {"cell": {"a": 3.866, "b": 14.235, "c": 3.689}, "sites": [["Tb", "4i", 0, 0.1377, 0], ["Ni", "4j", 0, 0.2998, 0.5], ["In", "2c", 0.5, 0, 0.5]], "relaxed_in": "r²SCAN", "starting_structure": "a calculated one from the Materials Project", "slab": {"atoms": 20, "thickness_A": 14.9, "surface_cell": {"a": 3.69, "b": 7.38, "gamma": 90.0}}}, "values": {"surface_energy_J_per_m2": 1.47, "work_function_eV": 3.06, "tensile_surface_stress_averaged_over_directions_N_per_m": 1.5, "outer_atoms_move_out_from_slab_middle_A": {"Tb": -0.12}}, "ground_state": {"method": "r²SCAN", "program": "our DFT code", "energy_above_hull_meV_per_atom": 0, "magnetic_order_without_4f_moments": "none"}, "notes_on_the_results": {"notes": ["Another cut of this face gives 1.55 J/m²."]}, "run_times": {"this_property": ["The learned potential PET-OMat, first guess at the structure, which DFT may not use (5 atoms): 11 s on 4 vCPUs (AMD EPYC).", "The learned potential PET-OMat, screening and relaxations of candidate slabs, 3 runs (at most 112 atoms): from 29 s (1 face) to 2.5 min (12 faces) on 16 vCPUs, summing to 3.6 min.", "Our DFT code, r²SCAN relaxation in a fixed cell, 2 runs (cell with vacuum): 1.9 min (20 atoms, 50 k-points, 4 steps) and 2.7 min (10 atoms, 100 k-points, 5 steps) on 4 vCPUs.", "Our DFT code, r²SCAN relaxation in a fixed cell, 4 runs (cell with vacuum, 5 steps): from 44 s (20 atoms, 50 k-points) to 70 s (40 atoms, 30 k-points) on 16 vCPUs, summing to 3.6 min.", "Our DFT code, r²SCAN single point, 5 runs: from 51 s (5 atoms, 2,100 k-points) to 4.5 min (10 atoms, 210 k-points, cell with vacuum) on 4 vCPUs, summing to 10 min.", "Our DFT code, r²SCAN single point (10 atoms, 1,050 k-points): 4 s on one H100 GPU.", "Our DFT code, r²SCAN single point, 6 runs: from 17 s (10 atoms, 1,008 k-points) to 2.1 min (40 atoms, 60 k-points, cell with vacuum) on 16 vCPUs, summing to 6.7 min.", "Together these used 4.7 vCPU-hours and 4 s of an H100.", "These runs were for 6 cuts of its faces together."]}}